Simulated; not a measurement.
{"formula": "CaRu4Sn6", "space_group": "I-42m", "property": "optical response and colour of a metal", "method": {"name": "r²SCAN", "program": "dft", "known_error": "In our tests on 21 metals, its reflectance near 633 nm missed the measured one by 4 percentage points in the median, but by 19 to 28 in copper, TiN and AuAl₂, and in an earlier test by 38 in VN."}, "notes": ["The spectrum is that of independent particles, without local fields or spin–orbit coupling. The free electrons' damping isn't calculated, but taken as 0.1 eV. The transitions between bands are smeared by 0.1 eV, and their lifetimes, which would smooth peaks and dips, are left out.", "A reflectance is a flat surface's at normal incidence, and the colour is that of its mirror reflection in daylight. They and ε are means over polarisations. The film is free-standing and has that mean ε, and the sunlight is AM1.5G. The sphere is far smaller than the wavelength, and a value for a range is a mean over photon energy. The dip is the lowest clear local minimum from 390 to 750 nm, and its place is only rough.", "The lowest plasmon is taken as the first energy at which ε₁ rises through zero with an ε₂ under 2, or under 5 if that zero is sharp. The strongest peak of energy loss can lie far higher. Over 8 eV ε₁ often grazes zero, so the plasmon can be many eV wide, and another zero could have counted. Its energy hasn't been tested against measurement."], "values": {"unscreened_plasma_energy_of_free_electrons_eV": 1.16, "least_unscreened_plasma_energy_over_polarisations_eV": 1.07, "polarisation_of_plasmon_and_onset": "along c", "lowest_plasmon_eV": 14.58, "interband_onset_eV": null, "reflectance_percent": {"450 nm": 49, "550 nm": 44, "633 nm": 41, "650 nm": 40}, "permittivity_at_633_nm": {"ε1": 13, "ε2": 12}, "dip_in_reflectance": {"wavelength_nm": 670, "reflectance_percent": 39}, "interband_ε2": {"0.5 eV": 45, "0.75 eV": 15, "1 eV": 11, "1.25 eV": 15, "1.5 eV": 20, "2 eV": 13, "3 eV": 18, "5 eV": 11}, "colour_CIELAB": {"L*": 72, "a*": -1, "b*": -6, "C*": 6}, "sunlight_absorbed_by_an_opaque_piece_percent": 54, "daylight_through_a_10_nm_film_percent": 27, "width_of_hyperbolic_range_eV": 0.0, "absorption_of_a_small_sphere_in_water_um2_per_um3": {"400 to 700 nm": 8.8, "700 to 1350 nm": 4.5}, "mean_interband_ε2_from_800_to_2500_nm": 18}, "structure": {"cell": {"a": 6.886, "c": 9.845}, "sites": [["Ca", "2a", 0, 0, 0], ["Ru", "8i", 0.1665, 0.1665, 0.4189], ["Sn", "4c", 0, 0.5, 0], ["Sn", "8i", 0.1788, 0.1788, 0.7076]], "relaxed_in": "r²SCAN", "starting_structure": "a calculated one from the Open Quantum Materials Database"}, "ground_state": {"method": "r²SCAN", "program": "dft", "energy_above_hull_meV_per_atom": 0, "magnetic_order": "none"}, "notes_on_the_results": {"notes": ["The free electrons' plasma energy is 1.16 eV (1.1 across c and 1.3 along c). The plasmon is given for light polarised along c, where the crystal conducts best. That polarisation's ε₁ first rises through zero at 0.76 eV, but with an ε₂ of 16 that is too damped to count as a plasmon. The lowest zero that is sharp, or has little loss, is the plasmon at 14.58 eV.", "Up to 8 eV, the mean ε₂ of the transitions between bands has local peaks of 21 at 1.4 eV and 21 at 2.7 eV. For light polarised along c, the ε₂ of the transitions between bands is already over 1 at 0.3 eV, the lowest energy that is looked at, so no onset is given. A clear window, in which it stays under 1 just above the plasmon, is looked for only where the plasmon lies under 5 eV.", "At 633 nm, depending on the polarisation, it reflects 43% across c and 37% along c, a contrast of 6 points.", "Between 0.5 and 5 eV, a small sphere of it in water absorbs with its most prominent peak at 0.78 eV, where its cross-section for each volume is 4.7 μm² per μm³ and ε is 0.87 + 15i for the polarisation that absorbs most. By 5 eV that cross-section has risen further, to 49. The sphere's plasmon needs ε₁ near −3.5 and a small ε₂.", "From 4.12 eV to 4.35 eV, ε₁ is negative for one polarisation and positive for another, and that is the widest of several such stretches. But to count as hyperbolic it has to be larger in size than ε₂ in both, and no such range is 0.05 eV wide. Within that stretch it comes nearest at 4.29 eV, where ε is 0.79 + 14i across c and −0.73 + 14i along c."]}, "run_times": {"this_property": ["r²SCAN single point with independent-particle optics (11 atoms, 245 k-points, 172 bands, k·p interpolation between the k-points): 2.0 min on 4 vCPUs (AMD EPYC)."]}}